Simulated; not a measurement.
{"material": "amorphous Hf₄₈Zr₃₁Ta₁₁Al₁₀ oxide", "family": "amorphous high-κ oxides", "design": {"base": "Hf", "second": "Ta", "second_percent": 11, "third": "Al", "third_percent": 10, "fourth": "Zr", "fourth_percent": 31, "nitrogen": 0}, "nominal_atomic_percent": {"Al": 3.33, "Hf": 15.97, "O": 66.72, "Ta": 3.66, "Zr": 10.32}, "method": "One cell of this glass, which learned potentials quenched from the melt and DFT then relaxed. One cell's values scatter about the glass's. Springs kept the hot anions from pairing. So fast a quench leaves more disorder than a real glass has, and the composition may really crystallise or unmix. VASP then calculated the cells in r²SCAN+rVV10 at one k-point, without spin. A cell counts as relaxed if no force is over 0.15 eV/Å. A learned potential proposes how the ions follow a strain or a field, and directions in which it slides are pinned. That can leave one cell's modulus a fifth too high. The moduli are Voigt's averages, an upper bound. Neighbours are counted within 1.32 times the cation's usual distance to its three nearest anions, and their means are over the cations. The mean bond length averages each kind of bond's median. The formation energy is from the elements' crystals and molecules, whose runs had their own cutoff and k-meshes, with no correction. The electrons' responses are plain r²SCAN's. The spectrum is of independent electrons on a finer mesh, with the empty bands raised by HSE06's shift. Tauc's line is fitted where α is 30,000 to 200,000 per cm, and no gap is given where it ends well below the cells' lowest transitions. The index is at 633 nm, from ε∞ in a finite field, with that spectrum's dispersion.", "check_against_measurements": {"summary": "Against measurements on dense films and bulk glasses of oxides and oxynitrides, this method's mean error, and its root-mean-square error in a change, were: density 1% low and 5% (45 cases); Young's modulus 18% low and 21% (29 cases); index 1% high and 3% (34 cases); dielectric constant κ 3% low and 37% (76 cases); Tauc gap 13% low and 23% (31 cases, and 1 with no value). Over amorphous materials of all sorts, they were 1% high and 2% for 50 bond lengths, and 1% high and 13% for 53 coordination numbers. No formation energy or thermal conductivity was compared.", "properties": {"density": {"bar": "met", "least_change_taken_as_resolved": "12%"}, "Young's modulus": {"bar": "missed, with an error in a change of 21% (23% among films), against a bar of 11% and 64% for predicting no change", "least_change_taken_as_resolved": "26%"}, "refractive index": {"bar": "missed, with an error in a change of 4.1% among films, against a bar of 3.5% and 19% for predicting no change", "least_change_taken_as_resolved": "7%"}, "dielectric constant κ": {"bar": "missed, with an error in a change of 37% (45% among films), against a bar of 15% and 90% for predicting no change", "least_change_taken_as_resolved": "57%"}, "Tauc gap": {"bar": "missed, with an error in a change of 23%, against a bar of 9% and 39% for predicting no change", "least_change_taken_as_resolved": "26%"}, "mean bond length": {"bar": "missed, with an error in a change of 2.7% among films, against a bar of 2% and 22% for predicting no change", "least_change_taken_as_resolved": "4%"}, "mean coordination number": {"bar": "missed, with an error in a change of 13% (15% among films), against a bar of 10% and 69% for predicting no change", "least_change_taken_as_resolved": "17%"}}}, "known_limit": "In the comparison with measurements, five of nine films with much La or Zr had a calculated κ of 1.6 to 1.8 times the measured one, though two of LaLuO₃ had a third too little. So a rise in κ that comes from adding either may not be real.", "atoms_in_the_cell": {"Al": 3, "Hf": 16, "O": 66, "Ta": 3, "Zr": 11}, "density_g_per_cm3": 7.223, "youngs_modulus_gpa": 115.577, "mean_coordination": 5.879, "mean_bond_length_angstrom": 2.07, "formation_energy_ev_per_atom": -3.549, "static_dielectric_constant": 16.469, "refractive_index": 2.06, "tauc_gap_ev": 5.184, "bulk_modulus_gpa": 100.608, "shear_modulus_gpa": 44.163, "electronic_dielectric_constant": 4.112, "hse06_gap_between_levels_at_gamma_ev": 4.794, "failures": [], "structure_from_the_learned_potential": {"cubic_cell_side_angstrom": 10.876, "positions_angstrom": {"Al": [[7.413, 6.556, 6.131], [0.298, 0.291, 5.872], [0.533, 3.703, 0.592]], "Hf": [[10.123, 5.092, 5.928], [4.201, 2.358, 1.625], [5.954, 10.28, 3.83], [10.453, 6.697, 0.86], [9.299, 5.015, 9.117], [9.711, 8.188, 4.564], [7.247, 1.433, 1.587], [2.548, 7.696, 2.91], [7.306, 6.386, 3.092], [8.187, 9.963, 6.971], [2.057, 4.93, 8.334], [1.729, 8.036, 6.043], [3.176, 5.657, 0.476], [3.036, 8.258, 9.011], [4.519, 2.729, 6.617], [10.446, 8.841, 9.226]], "O": [[3.401, 7.911, 4.781], [3.965, 7.245, 1.447], [3.464, 8.952, 7.129], [6.811, 1.089, 10.001], [5.011, 8.346, 9.711], [9.404, 10.659, 8.661], [4.673, 10.291, 0.463], [10.782, 7.082, 6.03], [1.197, 0.252, 2.062], [3.853, 4.177, 5.306], [8.699, 8.32, 8.258], [7.956, 1.273, 7.052], [0.869, 8.134, 3.975], [7.926, 8.281, 5.714], [9.099, 0.591, 1.1], [3.062, 1.573, 5.827], [9.416, 9.737, 3.3], [4.967, 4.984, 10.695], [1.726, 10.124, 5.595], [0.65, 3.319, 2.336], [3.318, 4.135, 1.812], [9.068, 7.314, 2.329], [0.705, 10.535, 10.046], [6.199, 3.259, 7.881], [7.506, 4.63, 2.188], [1.147, 8.497, 8.043], [4.292, 10.499, 4.759], [0.394, 1.174, 4.367], [9.414, 2.838, 8.613], [10.015, 4.793, 0.345], [3.256, 3.52, 7.935], [10.406, 6.739, 9.675], [8.5, 5.582, 7.282], [8.396, 1.887, 3.234], [1.711, 4.428, 10.375], [6.522, 9.686, 8.09], [3.078, 5.84, 3.693], [6.166, 2.696, 5.239], [6.888, 10.328, 1.891], [2.647, 6.301, 6.807], [0.82, 4.437, 4.956], [9.99, 9.886, 5.956], [6.451, 6.609, 1.246], [6.192, 8.322, 3.141], [7.655, 6.063, 9.933], [5.578, 1.214, 2.791], [0.055, 2.117, 0.122], [9.042, 3.343, 5.556], [6.024, 6.819, 7.265], [3.201, 10.421, 9.214], [2.198, 8.526, 10.782], [7.801, 3.684, 10.101], [10.241, 8.681, 0.376], [0.911, 0.921, 7.431], [7.31, 8.748, 10.854], [3.138, 1.519, 0.298], [7.354, 0.005, 5.084], [6.043, 2.934, 0.937], [1.386, 6.405, 1.589], [3.115, 9.639, 2.5], [3.075, 6.299, 9.404], [4.774, 0.932, 7.744], [3.049, 2.075, 3.282], [0.117, 4.759, 7.803], [6.221, 6.017, 4.803], [8.779, 6.183, 4.658]], "Ta": [[6.713, 4.84, 0.417], [7.823, 2.02, 5.136], [7.503, 2.31, 8.697]], "Zr": [[10.582, 1.469, 2.399], [8.748, 9.464, 1.483], [6.843, 7.692, 8.917], [2.534, 0.242, 3.902], [2.99, 0.048, 7.168], [5.293, 10.609, 9.396], [2.416, 10.461, 0.466], [10.722, 1.21, 9.177], [5.592, 8.557, 1.086], [2.292, 3.974, 3.778], [4.249, 6.165, 5.427]]}}, "structure_relaxed_by_dft": {"cubic_cell_side_angstrom": 10.839, "positions_angstrom": {"Al": [[7.391, 6.533, 6.116], [0.307, 0.302, 5.874], [0.531, 3.65, 0.606]], "Hf": [[10.072, 5.076, 5.898], [4.182, 2.372, 1.608], [5.828, 10.221, 3.847], [10.387, 6.641, 0.868], [9.286, 4.984, 9.076], [9.689, 8.189, 4.518], [7.19, 1.38, 1.557], [2.558, 7.692, 2.895], [7.267, 6.382, 3.109], [8.146, 9.927, 6.924], [2.045, 4.912, 8.296], [1.723, 8.009, 6.017], [3.14, 5.641, 0.467], [3.027, 8.236, 8.992], [4.513, 2.747, 6.579], [10.405, 8.787, 9.187]], "O": [[3.404, 7.911, 4.758], [3.957, 7.198, 1.457], [3.464, 8.87, 7.104], [6.788, 1.112, 9.986], [4.988, 8.314, 9.696], [9.372, 10.614, 8.61], [4.669, 10.305, 0.449], [10.739, 7.071, 5.976], [1.212, 0.189, 2.065], [3.862, 4.183, 5.274], [8.672, 8.27, 8.206], [7.927, 1.26, 6.991], [0.876, 8.15, 3.94], [7.888, 8.257, 5.673], [9.029, 0.558, 1.039], [3.01, 1.633, 5.81], [9.483, 9.785, 3.255], [4.955, 4.997, 10.67], [1.714, 10.083, 5.59], [0.648, 3.26, 2.345], [3.303, 4.14, 1.816], [9.039, 7.329, 2.374], [0.702, 10.456, 10.01], [6.201, 3.301, 7.795], [7.529, 4.65, 2.182], [1.141, 8.435, 8.018], [4.242, 10.508, 4.921], [0.421, 1.165, 4.354], [9.383, 2.799, 8.587], [9.975, 4.738, 0.348], [3.278, 3.522, 7.926], [10.411, 6.692, 9.646], [8.458, 5.558, 7.272], [8.357, 1.853, 3.181], [1.691, 4.384, 10.333], [6.499, 9.637, 8.055], [3.023, 5.844, 3.705], [6.125, 2.674, 5.158], [6.856, 10.238, 1.942], [2.62, 6.265, 6.777], [0.808, 4.419, 4.948], [9.954, 9.864, 5.928], [6.429, 6.619, 1.253], [6.101, 8.267, 3.184], [7.705, 6.087, 9.96], [5.512, 1.166, 2.757], [0.047, 2.058, 0.156], [8.983, 3.337, 5.522], [5.997, 6.81, 7.248], [3.207, 10.389, 9.147], [2.225, 8.496, 10.803], [7.733, 3.707, 10.0], [10.184, 8.614, 0.366], [0.942, 0.904, 7.424], [7.256, 8.76, 10.799], [3.098, 1.553, 0.273], [7.294, 10.817, 5.031], [6.043, 2.95, 0.973], [1.363, 6.392, 1.582], [3.255, 9.639, 2.543], [3.045, 6.278, 9.372], [4.818, 0.953, 7.7], [3.05, 2.061, 3.258], [0.105, 4.728, 7.766], [6.209, 5.967, 4.808], [8.748, 6.171, 4.648]], "Ta": [[6.707, 4.848, 0.424], [7.783, 1.995, 5.084], [7.466, 2.309, 8.637]], "Zr": [[10.523, 1.402, 2.382], [8.717, 9.42, 1.479], [6.83, 7.659, 8.908], [2.509, 0.258, 3.902], [3.068, 0.034, 7.076], [5.296, 10.584, 9.363], [2.416, 10.453, 0.443], [10.696, 1.184, 9.144], [5.542, 8.543, 1.106], [2.286, 3.956, 3.779], [4.242, 6.171, 5.426]]}}, "run_times": ["melt and quench on the learned potential PET-MAD-S 1.6 (with VASP's single points, to correct its pressure), 6 runs (97 to 102 atoms): 5,902 to 11,372 s each on 4 vCPUs (AMD EPYC).", "r²SCAN+rVV10 relaxation in VASP, 6 runs (97 to 102 atoms): 304 to 924 s each on 16 vCPUs (AMD EPYC, Intel Xeon).", "r²SCAN response to a field in VASP, 4 runs (97 to 102 atoms): 861 to 1,889 s each on 16 vCPUs (AMD EPYC, Intel Xeon).", "r²SCAN+rVV10 force constants in VASP, 4 runs (97 to 102 atoms): 627 to 899 s each on 16 vCPUs (AMD EPYC, Intel Xeon).", "r²SCAN+rVV10 elastic constants in VASP, 6 runs (97 to 102 atoms): 702 to 1,157 s each on 16 vCPUs (AMD EPYC, Intel Xeon).", "HSE06 levels in VASP, 4 runs (97 to 102 atoms): 186 to 366 s each on 16 vCPUs (AMD EPYC, Intel Xeon).", "r²SCAN optical spectrum in VASP, 4 runs (97 to 102 atoms): 479 to 692 s each on 16 vCPUs (AMD EPYC, Intel Xeon)."]}